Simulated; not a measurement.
{"formula": "Rh3Tl2S2", "space_group": "R-3m", "property": "optical response and colour of a metal", "method": {"name": "r²SCAN", "program": "dft", "known_error": "In our tests on 21 metals, its reflectance near 633 nm missed the measured one by 4 percentage points in the median, but by 19 to 28 in copper, TiN and AuAl₂, and in an earlier test by 38 in VN."}, "notes": ["The spectrum is that of independent particles, without local fields or spin–orbit coupling. The free electrons' damping isn't calculated, but taken as 0.1 eV. The transitions between bands are smeared by 0.1 eV, and their lifetimes, which would smooth peaks and dips, are left out.", "A reflectance is a flat surface's at normal incidence, and the colour is that of its mirror reflection in daylight. They and ε are means over polarisations. The film is free-standing and has that mean ε, and the sunlight is AM1.5G. The sphere is far smaller than the wavelength, and a value for a range is a mean over photon energy. The dip is the lowest clear local minimum from 390 to 750 nm, and its place is only rough.", "The lowest plasmon is taken as the first energy at which ε₁ rises through zero with an ε₂ under 2, or under 5 if that zero is sharp. The strongest peak of energy loss can lie far higher. Over 8 eV ε₁ often grazes zero, so the plasmon can be many eV wide, and another zero could have counted. Its energy hasn't been tested against measurement."], "values": {"unscreened_plasma_energy_of_free_electrons_eV": 2.96, "least_unscreened_plasma_energy_over_polarisations_eV": 2.87, "polarisation_of_plasmon_and_onset": "none, as they are those of the mean ε", "lowest_plasmon_eV": 13.77, "interband_onset_eV": null, "reflectance_percent": {"450 nm": 35, "550 nm": 48, "633 nm": 53, "650 nm": 55}, "permittivity_at_633_nm": {"ε1": -3.1, "ε2": 14}, "dip_in_reflectance": {"wavelength_nm": 450, "reflectance_percent": 35}, "interband_ε2": {"0.5 eV": 16, "0.75 eV": 16, "1 eV": 29, "1.25 eV": 37, "1.5 eV": 29, "2 eV": 13, "3 eV": 11, "5 eV": 6.6}, "plasmonic_quality_−ε1/ε2_at_633_nm": 0.22, "colour_CIELAB": {"L*": 74, "a*": -1, "b*": 11, "C*": 12}, "sunlight_absorbed_by_an_opaque_piece_percent": 49, "daylight_through_a_10_nm_film_percent": 36, "width_of_hyperbolic_range_eV": 0.0, "absorption_of_a_small_sphere_in_water_um2_per_um3": {"400 to 700 nm": 17, "700 to 1350 nm": 4.1}, "mean_interband_ε2_from_800_to_2500_nm": 26}, "structure": {"cell": {"a": 5.689, "c": 14.077}, "sites": [["Rh", "9d", 0.5, 0, 0.5], ["Tl", "3a", 0, 0, 0], ["Tl", "3b", 0, 0, 0.5], ["S", "6c", 0, 0, 0.2805]], "relaxed_in": "r²SCAN", "starting_structure": "a calculated one from the Materials Project"}, "ground_state": {"method": "r²SCAN", "program": "dft", "energy_above_hull_meV_per_atom": 0, "magnetic_order": "none"}, "notes_on_the_results": {"notes": ["The free electrons' plasma energy is 2.96 eV (2.9 across c and 3.1 along c). The mean ε₁ first rises through zero at 0.50 eV, but with an ε₂ of 23 that is too damped to count as a plasmon. The lowest zero that is sharp, or has little loss, is the plasmon at 13.77 eV.", "Up to 8 eV, the mean ε₂ of the transitions between bands has local peaks of 37 at 1.2 eV and 12 at 3.7 eV. It is already over 1 at 0.3 eV, the lowest energy that is looked at, so no onset is given. A clear window, in which it stays under 1 just above the plasmon, is looked for only where the plasmon lies under 5 eV.", "At 633 nm, by axis, ε is −7.4 + 15i across c and 5.5 + 11i along c. Depending on the polarisation, it reflects 61% across c and 38% along c, a contrast of 23 points.", "Between 0.5 and 5 eV, a small sphere of it in water absorbs with its most prominent peak at 2.60 eV, where its cross-section for each volume is 24 μm² per μm³ and ε is −1.1 + 8.9i for the polarisation that absorbs most. By 5 eV that cross-section has risen further, to 71. The sphere's plasmon needs ε₁ near −3.5 and a small ε₂.", "From 4.11 eV to 5.73 eV, ε₁ is negative for one polarisation and positive for another, and that is the widest of several such stretches. But to count as hyperbolic it has to be larger in size than ε₂ in both, and no such range is 0.05 eV wide. Within that stretch it comes nearest at 4.45 eV, where ε is −1.6 + 9.3i across c and 2.1 + 12i along c."]}, "run_times": {"this_property": ["r²SCAN single point with independent-particle optics (7 atoms, 448 k-points, 54 empty bands): 4.5 min on 4 vCPUs (AMD EPYC)."]}}